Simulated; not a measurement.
{"formula": "Tl2CrZr2Se6", "space_group": "C2/m", "property": "altermagnetism and spin splitting", "method": {"name": "r²SCAN+rVV10", "program": "dft", "known_error": "Its classing of a given order agreed with a second analysis for all 137 antiferromagnets in our tests, so it is as sure as the calculated order and structure."}, "notes": ["The values leave out spin–orbit coupling.", "The remaining notes are on the crystal's structure and ground state.", "r²SCAN+rVV10 can choose the wrong magnetic order, or give one to a crystal that really has none."], "caution": "The crystal's structure or ground state is in some doubt; see the notes after the results.", "structure": {"cell": {"a": 6.609, "b": 11.465, "c": 8.077, "beta": 105.85}, "sites": [["Tl", "4g", 0, 0.1669, 0], ["Cr", "2c", 0, 0, 0.5], ["Zr", "4h", 0, 0.3283, 0.5], ["Se", "4i", 0.2603, 0, 0.311], ["Se", "8j", 0.2384, 0.1633, 0.7006]], "relaxed_in": "r²SCAN+rVV10", "starting_structure": "a calculated one from the Alexandria database"}, "values": {"is_altermagnet": false, "largest_spin_moment_within_a_sphere_μB": 3.37}, "ground_state": {"method": "r²SCAN+rVV10", "program": "dft", "energy_above_hull_meV_per_atom": 26, "magnetic_order": "antiferromagnetic"}, "notes_on_the_results": {"notes": ["In the calculated order, spins are opposed in 2/3 of the Cr–Cr pairs at 6.61 Å and in all at 8.08 Å. The real crystal's pattern can be another.", "It isn't an altermagnet, since a translation takes one spin's atoms to the other's, which makes the two spins' bands the same at every k-point. None of the orders that were searched is one.", "The remaining notes are on the crystal's structure and ground state.", "The ground state's band edges weren't searched for again with spin–orbit coupling, so its gap with that may be too wide.", "Calculated moments can open a gap as narrow as this crystal's in one that is really a metal, as r²SCAN's do in TaSe₂, though a real gap may also be wider."]}}